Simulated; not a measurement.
{"formula": "Mg2InGa2", "space_group": "P4/mbm", "property": "surface energy and work function", "of": {"face": "(2 1 0)", "termination": "half a plane of In, with Ga at 0.41 Å beneath it as cut"}, "method": {"name": "r²SCAN on a slab", "program": "dft", "known_error": "In our r²SCAN tests, work functions were 0.2 eV too low on average and up to 0.7 (37 faces of 16 crystals), and five elements' mean surface energies within 21% of measurement; compounds' are untested."}, "notes": ["The surface stress is rough: in our test on one face of a metal, it went from 0.8 to 1.9 N/m with the mesh and the thickness.", "The cut leaves half of one plane on each side, and a face that ends in a whole plane can have very different values.", "The cut breaks 14.1 Mg–Ga (2.78 to 2.90 Å), 14.1 Mg–In (3.32 Å), 10.6 In–Ga (3.19 Å) and 1.8 Ga–Ga (2.62 Å) bonds per nm², for the two new faces together.", "The slab is bare and stoichiometric. A learned potential (PET-OMat) chose its cut and starting positions, from which r²SCAN relaxed it, with its middle held. A reconstruction may have been missed, and no other thickness was tried."], "values": {"surface_energy_J_per_m2": 0.61, "work_function_eV": 3.92, "tensile_surface_stress_averaged_over_directions_N_per_m": 0.9, "outer_atoms_move_out_from_slab_middle_A": {"In": -0.36}}, "structure": {"cell": {"a": 7.964, "c": 3.18}, "sites": [["Mg", "4g", 0.1817, 0.6817, 0], ["In", "2b", 0, 0, 0.5], ["Ga", "4h", 0.3838, 0.8838, 0.5]], "relaxed_in": "r²SCAN", "starting_structure": "a calculated one from the Alexandria database", "slab": {"atoms": 60, "thickness_A": 10.7, "surface_cell": {"a": 3.18, "b": 35.62, "gamma": 90.0}}}, "ground_state": {"method": "r²SCAN", "program": "dft", "energy_above_hull_meV_per_atom": 66, "magnetic_order": "none"}, "notes_on_the_results": {"notes": ["Another cut of this face gives 0.61 J/m², as the mean of its two sides."]}, "run_times": {"this_property": ["The learned potential PET-OMat, first guess at the structure, which DFT may not use (10 atoms): 8 s on 4 vCPUs (AMD EPYC).", "The learned potential PET-OMat, screening and relaxations of candidate slabs, 3 runs (at most 112 atoms): from 46 s (1 face) to 4.9 min (9 faces) on 16 vCPUs, summing to 7.4 min.", "r²SCAN relaxation in a fixed cell, 6 runs (cell with vacuum): from 22 s (20 atoms, 60 k-points, 4 steps) to 2.4 min (60 atoms, 24 k-points, 7 steps) on 16 vCPUs, summing to 7.7 min.", "r²SCAN single point, 11 runs: from 19 s (10 atoms, 1,020 k-points) to 2.3 min (40 atoms, 68 k-points, cell with vacuum) on 16 vCPUs, summing to 13 min.", "Together these used 7.6 vCPU-hours.", "These runs were for 6 cuts of its faces together."]}}